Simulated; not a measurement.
{"formula": "VCr3Ga2C2", "space_group": "P3m1", "property": "altermagnetism and spin splitting", "method": {"name": "r²SCAN", "program": "dft", "known_error": "Its classing of a given order agreed with a second analysis for all 137 antiferromagnets in our tests, so it is as sure as the calculated order and structure."}, "notes": ["The remaining notes are on the crystal's structure and ground state.", "r²SCAN puts the magnetic metals Cr, Fe and Co too low in energy beside many of their compounds, so one that has been made can seem unstable, most of all where that element is among its competing phases.", "r²SCAN can give a metal moments that are too large, or that the real one lacks, and can choose the wrong order."], "caution": "The crystal's structure or ground state is in some doubt; see the notes after the results.", "structure": {"cell": {"a": 2.893, "c": 12.664}, "sites": [["V", "1a", 0, 0, 0], ["Cr", "1a", 0, 0, 0.3283], ["Cr", "1b", "1/3", "2/3", 0.4994], ["Cr", "1b", "1/3", "2/3", 0.8257], ["Ga", "1a", 0, 0, 0.6619], ["Ga", "1b", "1/3", "2/3", 0.166], ["C", "1c", "2/3", "1/3", 0.4133], ["C", "1c", "2/3", "1/3", 0.9123]], "relaxed_in": "r²SCAN", "starting_structure": "a calculated one, made by putting other elements into a structure from the Materials Project or the Crystallography Open Database and relaxing it with the learned potential PET-OMat"}, "values": {"is_altermagnet": false, "largest_spin_moment_within_a_sphere_μB": 1.61}, "ground_state": {"method": "r²SCAN", "program": "dft", "energy_above_hull_meV_per_atom": 24, "magnetic_order": "antiferromagnetic"}, "notes_on_the_results": {"notes": ["In the calculated order, spins are opposed in 2/3 of the Cr1–Cr2 pairs at 2.74 Å and in 2/3 of the Cr1–Cr1 pairs at 2.89 Å. An element's sites are numbered as they come in the structure. The real crystal's pattern can be another.", "It isn't an altermagnet, since a translation takes one spin's atoms to the other's, which makes the two spins' bands the same at every k-point. None of the orders that were searched is one.", "The remaining notes are on the crystal's structure and ground state.", "In its magnetic order, a distortion strains the crystal by up to 0.5% and shifts atoms by up to 0.04 Å, which is averaged out in the structure that is given."]}}